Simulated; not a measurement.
{"formula": "Sr2Bi2O5", "space_group": "Ima2", "property": "band gap", "method": {"name": "HSE06, without phonons or spin–orbit coupling, but for the values that name the coupling", "program": "dft", "known_error": "In our tests on 56 compounds of Tl, Pb or Bi, HSE06 without spin–orbit coupling missed the measured gap by 0.5 eV on average, and was usually too wide."}, "notes": ["The change that spin–orbit coupling makes to the gap is from HSE06 made self-consistent with it.", "In our tests on 16 gaps under 4 eV, HSE06 with the coupling was 0.2 eV narrower than measured on average, and it can be 1 eV narrower in an ionic crystal.", "Coordinates of k are in the reciprocal axes of the conventional cell."], "caution": "The crystal's structure or ground state is in some doubt; see the notes after the results.", "values": {"band_gap_eV": 2.68, "gap_type": "indirect", "valence_top_at": "Γ", "conduction_bottom_at": "zone-boundary point k = (0, 0.5, 0.5)", "least_direct_gap_eV": 2.82, "least_direct_gap_at": "Γ", "band_gap_with_spin_orbit_eV": 2.14, "gap_type_with_spin_orbit": "indirect, but nearly direct", "least_direct_gap_with_spin_orbit_eV": 2.15}, "structure": {"cell": {"a": 15.73, "b": 6.331, "c": 6.457}, "sites": [["Sr", "8c", 0.1205, 0.0137, 0], ["Bi", "4a", 0, 0, 0.4674], ["Bi", "4b", 0.25, 0.5129, 0.0379], ["O", "4b", 0.25, 0.2064, 0.9247], ["O", "8c", 0.0456, 0.2093, 0.7039], ["O", "8c", 0.146, 0.6363, 0.8644]], "relaxed_in": "r²SCAN", "starting_structure": "a calculated one from the Alexandria database"}, "ground_state": {"method": "r²SCAN", "program": "dft", "energy_above_hull_meV_per_atom": 121, "band_gap_eV": 2.16, "band_gap_with_spin_orbit_eV": 1.66, "magnetic_order": "none"}, "notes_on_the_results": {"notes": ["The remaining notes are on the crystal's structure and ground state.", "The crystal lies 121 meV per atom above another structure of this formula, one from the Materials Project in space group Pnma."]}, "run_times": {"this_property": ["HSE06 single point with band energies, 2 runs (18 atoms): 17 s (16 k-points, bands at 2 k-points) and 36 s (32 k-points, bands at 3 k-points) on 16 vCPUs (AMD EPYC).", "HSE06+SOC single point with band energies (18 atoms, 16 k-points, bands at 2 k-points): 83 s on 32 vCPUs (AMD EPYC).", "Together these used 58 vCPU-minutes."]}}